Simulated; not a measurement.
{"formula": "K2MgInCl6", "space_group": "R-3m", "property": "Bader charges", "method": {"name": "r²SCAN+rVV10, with Bader's analysis of the density", "program": "our DFT code", "known_error": "In our tests on over 100 crystals, our DFT code's and VASP's mean charges of an element differed by 0.01 e in the median, and by about 0.3 e at most, in perchlorates, where our DFT code's match a calculation with all the electrons."}, "notes": ["Sites are numbered by element in the order of the structure's list, and are given only where an element's atoms differ by 0.05 e or more.", "A Bader charge is not an oxidation state: in a salt it's usually smaller, and in an alloy it also counts how the atoms share the space.", "Our own script averages the atoms' charges, and gives any maximum of the density on a bond between two like atoms of a non-metal or metalloid to those atoms.", "The remaining notes are on the crystal's structure and ground state.", "The gap of a halide in r²SCAN+rVV10 is typically 25 to 35% too narrow, by our tests."], "structure": {"cell": {"a": 7.072, "c": 40.797}, "sites": [["K", "6c", 0, 0, 0.1168], ["K", "6c", 0, 0, 0.2719], ["Mg", "6c", 0, 0, 0.4177], ["In", "3a", 0, 0, 0], ["In", "3b", 0, 0, 0.5], ["Cl", "18h", 0.1621, 0.8379, 0.4623], ["Cl", "18h", 0.1687, 0.8313, 0.6099]], "relaxed_in": "r²SCAN+rVV10", "starting_structure": "a calculated one from the Alexandria database"}, "values": {"mean_charges_e": {"K": 0.9, "Mg": 1.73, "In": 1.27, "Cl": -0.8}, "charges_of_unlike_sites_e": {"In1": 0.81, "In2": 1.74, "Cl1": -0.74, "Cl2": -0.86}, "mean_basin_volumes_Å3": {"K": 23.3, "Mg": 5.5, "In": 22.3, "Cl": 33.3}}, "ground_state": {"method": "r²SCAN+rVV10", "program": "our DFT code", "energy_above_hull_meV_per_atom": 95, "magnetic_order": "none"}, "notes_on_the_results": {"notes": ["The basins leave out 7% of the cell, where the density is under 0.001 electrons per bohr³."]}, "run_times": {"this_property": ["Our DFT code, r²SCAN+rVV10 single point with Bader charges (20 atoms, 81 k-points): 7 s on 16 vCPUs (AMD EPYC)."]}}